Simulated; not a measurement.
{"formula": "SrTaO2N", "space_group": "Cc", "property": "electric field gradients and quadrupole couplings", "method": {"name": "r²SCAN", "program": "dft", "known_error": "In our tests on 74 crystals, 83 quadrupole couplings of various elements lay typically 10% from the measured ones, and within 25% four times in five, though small ones can be far off."}, "notes": ["The gradients are for atoms at rest. Vzz is the tensor's principal value of largest size. A coupling is the size of eQVzz/h, for the isotope's tabulated quadrupole moment Q (Stone, IAEA, INDC(NDS)-0833, 2021). A site's number counts its element's sites in the structure's order.", "Spin–orbit coupling is left out, which can move the gradients at and beside Ta. In our tests it moved some heavy elements' by next to nothing, and Bi's in Bi₂Se₃ by over half.", "The remaining notes are on the crystal's structure and ground state.", "The gap in r²SCAN is typically 20 to 30% too narrow, by our tests."], "caution": "Some of these results are doubtful; see the notes after them.", "structure": {"cell": {"a": 8.088, "b": 8.171, "c": 7.943, "beta": 90.11}, "sites": [["Sr", "4a", 0, 0.0032, 0], ["Sr", "4a", 0.0132, 0.4965, 0.4959], ["Ta", "4a", 0.247, 0.2464, 0.7477], ["Ta", "4a", 0.2635, 0.2361, 0.2453], ["O", "4a", 0.0186, 0.2619, 0.2043], ["O", "4a", 0.2301, 0.2594, 0.4925], ["O", "4a", 0.2748, 0.4955, 0.7422], ["O", "4a", 0.3022, 0.2564, 0.9928], ["N", "4a", 0.0144, 0.2518, 0.7762], ["N", "4a", 0.2607, 0.0016, 0.2427]], "relaxed_in": "r²SCAN", "starting_structure": "a calculated one from the Open Quantum Materials Database"}, "values": {"sites": {"Sr1": {"Vzz_1e21_V_per_m2": -2.89, "asymmetry": 0.99, "isotope": "87Sr", "quadrupole_coupling_size_MHz": 21.3, "highest_NQR_line_MHz": 3.25}, "Sr2": {"Vzz_1e21_V_per_m2": 3.23, "asymmetry": 0.95, "isotope": "87Sr", "quadrupole_coupling_size_MHz": 23.8, "highest_NQR_line_MHz": 3.67}, "Ta1": {"Vzz_1e21_V_per_m2": 11.4, "asymmetry": 0.87, "isotope": "181Ta", "quadrupole_coupling_size_MHz": 875, "highest_NQR_line_MHz": 172}, "Ta2": {"Vzz_1e21_V_per_m2": 12.9, "asymmetry": 0.86, "isotope": "181Ta", "quadrupole_coupling_size_MHz": 989, "highest_NQR_line_MHz": 195}, "O1": {"Vzz_1e21_V_per_m2": 1.8, "asymmetry": 0.99, "isotope": "17O", "quadrupole_coupling_size_MHz": 1.11, "highest_NQR_line_MHz": 0.294}, "O2": {"Vzz_1e21_V_per_m2": 2.14, "asymmetry": 0.28, "isotope": "17O", "quadrupole_coupling_size_MHz": 1.32, "highest_NQR_line_MHz": 0.391}, "O3": {"Vzz_1e21_V_per_m2": 1.96, "asymmetry": 0.64, "isotope": "17O", "quadrupole_coupling_size_MHz": 1.21, "highest_NQR_line_MHz": 0.34}, "O4": {"Vzz_1e21_V_per_m2": 2.32, "asymmetry": 0.33, "isotope": "17O", "quadrupole_coupling_size_MHz": 1.44, "highest_NQR_line_MHz": 0.422}, "N1": {"Vzz_1e21_V_per_m2": -2.82, "asymmetry": 0.22, "Vzz_axis": "towards a neighbouring Ta", "isotope": "14N", "quadrupole_coupling_size_MHz": 1.39, "highest_NQR_line_MHz": 1.12}, "N2": {"Vzz_1e21_V_per_m2": -2.99, "asymmetry": 0.37, "Vzz_axis": "along b (towards a neighbouring Ta)", "isotope": "14N", "quadrupole_coupling_size_MHz": 1.48, "highest_NQR_line_MHz": 1.24}}}, "ground_state": {"method": "r²SCAN", "program": "dft", "energy_above_hull_meV_per_atom": 0, "magnetic_order": "none"}, "notes_on_the_results": {"notes": ["By Löwdin's projections, N1's p orbital along the axis of Vzz holds 1.44 electrons, and the two across it 1.38 each on average; N2's p orbital along the axis of Vzz holds 1.45 electrons, and the two across it 1.39 each on average. These counts move charge from anions to cations, so they compare only between sites with like neighbours, and to about 0.03 electron. In our tests an imbalance of under 0.2 electron followed the gradient poorly.", "Where the asymmetry is near 1, Vzz's sign and axis say little.", "The remaining notes are on the crystal's structure and ground state.", "The crystal's relaxation began in space group P1 with 20 atoms in the primitive cell, and ended within 0.03 Å of the higher symmetry of space group Cc."]}, "run_times": {"this_property": ["r²SCAN single point with electric field gradients (20 atoms, 150 k-points): 11 s on 16 vCPUs (AMD EPYC).", "r²SCAN single point (20 atoms, 150 k-points): 24 s on 16 vCPUs (AMD EPYC).", "Together these used 9.3 vCPU-minutes."]}}